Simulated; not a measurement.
{"formula": "ScRuPtIn", "space_group": "F-43m", "property": "optical response and colour of a metal", "method": {"name": "r²SCAN", "program": "dft", "known_error": "In our tests on 21 metals, its reflectance near 633 nm missed the measured one by 4 percentage points in the median, but by 19 to 28 in copper, TiN and AuAl₂, and in an earlier test by 38 in VN."}, "notes": ["The spectrum is that of independent particles, without local fields or spin–orbit coupling. The free electrons' damping isn't calculated, but taken as 0.1 eV. The transitions between bands are smeared by 0.1 eV, and their lifetimes, which would smooth peaks and dips, are left out.", "A reflectance is a flat surface's at normal incidence, and the colour is that of its mirror reflection in daylight. They and ε are means over polarisations. The film is free-standing and has that mean ε, and the sunlight is AM1.5G. The sphere is far smaller than the wavelength, and a value for a range is a mean over photon energy. The dip is the lowest clear local minimum from 390 to 750 nm, and its place is only rough.", "The lowest plasmon is taken as the first energy at which ε₁ rises through zero with an ε₂ under 2, or under 5 if that zero is sharp. The strongest peak of energy loss can lie far higher. Over 8 eV ε₁ often grazes zero, so the plasmon can be many eV wide, and another zero could have counted. Its energy hasn't been tested against measurement."], "structure": {"cell": {"a": 6.441}, "sites": [["Sc", "4a", 0, 0, 0], ["Ru", "4c", 0.25, 0.25, 0.25], ["Pt", "4d", 0.75, 0.75, 0.75], ["In", "4b", 0.5, 0.5, 0.5]], "relaxed_in": "r²SCAN", "starting_structure": "a calculated one from the Alexandria database"}, "values": {"unscreened_plasma_energy_of_free_electrons_eV": 2.79, "lowest_plasmon_eV": 13.29, "interband_onset_eV": null, "reflectance_percent": {"450 nm": 46, "550 nm": 43, "633 nm": 47, "650 nm": 48}, "permittivity_at_633_nm": {"ε1": 2.5, "ε2": 16}, "dip_in_reflectance": {"wavelength_nm": 530, "reflectance_percent": 43}, "interband_ε2": {"0.5 eV": 49, "0.75 eV": 47, "1 eV": 43, "1.25 eV": 35, "1.5 eV": 24, "2 eV": 15, "3 eV": 16, "5 eV": 9.8}, "colour_CIELAB": {"L*": 72, "a*": 3, "b*": -1, "C*": 3}, "sunlight_absorbed_by_an_opaque_piece_percent": 46, "daylight_through_a_10_nm_film_percent": 30, "absorption_of_a_small_sphere_in_water_um2_per_um3": {"400 to 700 nm": 13, "700 to 1350 nm": 5.3}, "mean_interband_ε2_from_800_to_2500_nm": 40}, "ground_state": {"method": "r²SCAN", "program": "dft", "energy_above_hull_meV_per_atom": 17, "magnetic_order": "none"}, "notes_on_the_results": {"notes": ["The mean ε₁ first rises through zero at 0.34 eV, but with an ε₂ of 69 that is too damped to count as a plasmon. The lowest zero that is sharp, or has little loss, is the plasmon at 13.29 eV.", "Up to 8 eV, the mean ε₂ of the transitions between bands has local peaks of 16 at 4.4 eV and 7.3 at 7.0 eV. It is already over 1 at 0.3 eV, the lowest energy that is looked at, so no onset is given. A clear window, in which it stays under 1 just above the plasmon, is looked for only where the plasmon lies under 5 eV.", "The absorption of a small sphere of it in water has no strong, clear peak between 0.5 and 5 eV, but rises to 55 μm² per μm³ by 5 eV. The sphere's plasmon needs ε₁ near −3.5 and a small ε₂."]}, "run_times": {"this_property": ["r²SCAN single point with independent-particle optics (4 atoms, 1,024 k-points, 66 bands, k·p interpolation between the k-points): 26 s on 4 vCPUs (AMD EPYC)."]}}